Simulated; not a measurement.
{"formula": "CsNbO3", "space_group": "P2_1/c", "property": "infrared spectrum", "method": {"name": "r²SCAN, from the harmonic vibrations at Γ and the Born charges", "program": "dft", "known_error": "In our tests of r²SCAN on 200 measured infrared and Raman lines of 41 crystals, half of the frequencies were within 1.6% and nine in ten within 7%, soft ones worst, but no intensity was compared with a measurement."}, "notes": ["By symmetry, the optical modes are 30Ag + 30Bg, seen in Raman spectra alone; and 29Au + 28Bu, seen in infrared spectra alone.", "Only a few kinds of bond are examined in naming a mode's motion, so it may also stretch others.", "The lines are at their harmonic, transverse frequencies. Stability away from Γ wasn't calculated. Intensities are areas, averaged over directions and for a mole of the formula as it's written. A relative one has the largest as 100, and is null where symmetry forbids the line. Brackets give the direction of the field that is absorbed. Only the main shares of the kinetic energy are given.", "The remaining notes are on the crystal's structure and ground state.", "In a wide-gap oxide of Ti, V, Nb, Ta, Mo or W, the gap in r²SCAN is typically 0 to 15% below the measured edge of absorption, by our tests."], "caution": "Some of these results are doubtful; see the notes after them.", "values": {"infrared_active_lines": 57, "strongest_line_cm-1": 496, "its_intensity_km_per_mol": 651, "total_intensity_km_per_mol": 4388, "highest_polar_longitudinal_frequency_cm-1": 870, "lines": [{"frequency_cm-1": 20, "symmetry": "Au (∥ b)", "relative_intensity": 0, "raman_active": false, "kinetic_energy": "Cs 44%, Nb 36%, O 19%"}, {"frequency_cm-1": 32, "symmetry": "Ag", "relative_intensity": null, "raman_active": true, "kinetic_energy": "Cs 80%"}, {"frequency_cm-1": 32, "symmetry": "Au (∥ b)", "relative_intensity": 0, "raman_active": false, "kinetic_energy": "Cs 43%, Nb 38%, O 19%"}, {"frequency_cm-1": 33, "symmetry": "Bg", "relative_intensity": null, "raman_active": true, "kinetic_energy": "Cs 66%, O 18%, Nb 16%"}, {"frequency_cm-1": 45, "symmetry": "Ag", "relative_intensity": null, "raman_active": true, "kinetic_energy": "Cs 94%"}, {"frequency_cm-1": 48, "symmetry": "Bu (⊥ b)", "relative_intensity": 0, "raman_active": false, "kinetic_energy": "Cs 88%"}, {"frequency_cm-1": 53, "symmetry": "Bu (⊥ b)", "relative_intensity": 0, "raman_active": false, "kinetic_energy": "Cs 72%, Nb 18%"}, {"frequency_cm-1": 53, "symmetry": "Bg", "relative_intensity": null, "raman_active": true, "kinetic_energy": "Cs 97%"}, {"frequency_cm-1": 54, "symmetry": "Ag", "relative_intensity": null, "raman_active": true, "kinetic_energy": "Cs 86%"}, {"frequency_cm-1": 54, "symmetry": "Au (∥ b)", "relative_intensity": 0, "raman_active": false, "kinetic_energy": "Cs 96%"}, {"frequency_cm-1": 55, "symmetry": "Bg", "relative_intensity": null, "raman_active": true, "kinetic_energy": "Cs 98%"}, {"frequency_cm-1": 57, "symmetry": "Au (∥ b)", "relative_intensity": 0, "raman_active": false, "kinetic_energy": "Cs 80%"}, {"frequency_cm-1": 57, "symmetry": "Bu (⊥ b)", "relative_intensity": 0, "raman_active": false, "kinetic_energy": "Cs 96%"}, {"frequency_cm-1": 60, "symmetry": "Bg", "relative_intensity": null, "raman_active": true, "kinetic_energy": "Cs 98%"}, {"frequency_cm-1": 63, "symmetry": "Ag", "relative_intensity": null, "raman_active": true, "kinetic_energy": "Cs 96%"}, {"frequency_cm-1": 64, "symmetry": "Au (∥ b)", "relative_intensity": 0, "raman_active": false, "kinetic_energy": "Cs 94%"}, {"frequency_cm-1": 66, "symmetry": "Ag", "relative_intensity": null, "raman_active": true, "kinetic_energy": "Cs 92%"}, {"frequency_cm-1": 68, "symmetry": "Bu (⊥ b)", "relative_intensity": 0, "raman_active": false, "kinetic_energy": "Cs 95%"}, {"frequency_cm-1": 73, "symmetry": "Au (∥ b)", "relative_intensity": 0, "raman_active": false, "kinetic_energy": "Cs 54%, Nb 28%, O 18%"}, {"frequency_cm-1": 75, "symmetry": "Bu (⊥ b)", "relative_intensity": 1, "raman_active": false, "kinetic_energy": "Cs 54%, Nb 31%, O 15%"}, {"frequency_cm-1": 78, "symmetry": "Au (∥ b)", "relative_intensity": 0, "raman_active": false, "kinetic_energy": "Cs 68%, Nb 21%"}, {"frequency_cm-1": 78, "symmetry": "Bg", "relative_intensity": null, "raman_active": true, "kinetic_energy": "Cs 60%, Nb 24%, O 17%"}, {"frequency_cm-1": 79, "symmetry": "Bu (⊥ b)", "relative_intensity": 2, "raman_active": false, "kinetic_energy": "Nb 52%, O 24%, Cs 24%"}, {"frequency_cm-1": 79, "symmetry": "Ag", "relative_intensity": null, "raman_active": true, "kinetic_energy": "Cs 41%, Nb 35%, O 24%"}, {"frequency_cm-1": 84, "symmetry": "Bu (⊥ b)", "relative_intensity": 5, "raman_active": false, "kinetic_energy": "Cs 63%, Nb 20%, O 18%"}, {"frequency_cm-1": 85, "symmetry": "Bg", "relative_intensity": null, "raman_active": true, "kinetic_energy": "Cs 73%, Nb 17%"}, {"frequency_cm-1": 89, "symmetry": "Ag", "relative_intensity": null, "raman_active": true, "kinetic_energy": "Cs 90%"}, {"frequency_cm-1": 92, "symmetry": "Au (∥ b)", "relative_intensity": 8, "raman_active": false, "kinetic_energy": "Cs 64%, Nb 18%, O 18%"}, {"frequency_cm-1": 95, "symmetry": "Bg", "relative_intensity": null, "raman_active": true, "kinetic_energy": "Cs 91%"}, {"frequency_cm-1": 122, "symmetry": "Ag", "relative_intensity": null, "raman_active": true, "kinetic_energy": "Nb 58%, O 35%"}, {"frequency_cm-1": 122, "symmetry": "Bg", "relative_intensity": null, "raman_active": true, "kinetic_energy": "Nb 56%, O 35%"}, {"frequency_cm-1": 126, "symmetry": "Bg", "relative_intensity": null, "raman_active": true, "kinetic_energy": "Nb 67%, O 33%"}, {"frequency_cm-1": 126, "symmetry": "Ag", "relative_intensity": null, "raman_active": true, "kinetic_energy": "Nb 62%, O 32%"}, {"frequency_cm-1": 146, "symmetry": "Au (∥ b)", "relative_intensity": 0, "raman_active": false, "kinetic_energy": "O 77%, Nb 23%"}, {"frequency_cm-1": 147, "symmetry": "Bu (⊥ b)", "relative_intensity": 3, "raman_active": false, "kinetic_energy": "O 70%, Nb 26%"}, {"frequency_cm-1": 156, "symmetry": "Ag", "relative_intensity": null, "raman_active": true, "kinetic_energy": "O 54%, Nb 45%"}, {"frequency_cm-1": 158, "symmetry": "Bg", "relative_intensity": null, "raman_active": true, "kinetic_energy": "O 54%, Nb 45%"}, {"frequency_cm-1": 172, "symmetry": "Bu (⊥ b)", "relative_intensity": 3, "raman_active": false, "kinetic_energy": "Nb 53%, O 45%"}, {"frequency_cm-1": 174, "symmetry": "Au (∥ b)", "relative_intensity": 0, "raman_active": false, "kinetic_energy": "Nb 64%, O 35%"}, {"frequency_cm-1": 181, "symmetry": "Au (∥ b)", "relative_intensity": 0, "raman_active": false, "kinetic_energy": "O 80%, Nb 18%"}, {"frequency_cm-1": 181, "symmetry": "Bu (⊥ b)", "relative_intensity": 10, "raman_active": false, "kinetic_energy": "O 75%, Nb 24%"}, {"frequency_cm-1": 184, "symmetry": "Ag", "relative_intensity": null, "raman_active": true, "kinetic_energy": "O 61%, Nb 37%"}, {"frequency_cm-1": 185, "symmetry": "Bg", "relative_intensity": null, "raman_active": true, "kinetic_energy": "O 70%, Nb 29%"}, {"frequency_cm-1": 187, "symmetry": "Au (∥ b)", "relative_intensity": 0, "raman_active": false, "kinetic_energy": "Nb 54%, O 46%"}, {"frequency_cm-1": 188, "symmetry": "Bu (⊥ b)", "relative_intensity": 16, "raman_active": false, "kinetic_energy": "Nb 54%, O 44%"}, {"frequency_cm-1": 189, "symmetry": "Bg", "relative_intensity": null, "raman_active": true, "kinetic_energy": "O 54%, Nb 44%"}, {"frequency_cm-1": 191, "symmetry": "Ag", "relative_intensity": null, "raman_active": true, "kinetic_energy": "O 65%, Nb 34%"}, {"frequency_cm-1": 199, "symmetry": "Ag", "relative_intensity": null, "raman_active": true, "kinetic_energy": "Nb 57%, O 41%"}, {"frequency_cm-1": 200, "symmetry": "Bg", "relative_intensity": null, "raman_active": true, "kinetic_energy": "Nb 61%, O 38%"}, {"frequency_cm-1": 203, "symmetry": "Ag", "relative_intensity": null, "raman_active": true, "kinetic_energy": "O 78%, Nb 22%"}, {"frequency_cm-1": 203, "symmetry": "Bg", "relative_intensity": null, "raman_active": true, "kinetic_energy": "O 81%, Nb 18%"}, {"frequency_cm-1": 216, "symmetry": "Au (∥ b)", "relative_intensity": 0, "raman_active": false, "kinetic_energy": "O 82%, Nb 16%"}, {"frequency_cm-1": 216, "symmetry": "Bu (⊥ b)", "relative_intensity": 2, "raman_active": false, "kinetic_energy": "O 83%, Nb 17%"}, {"frequency_cm-1": 219, "symmetry": "Bg", "relative_intensity": null, "raman_active": true, "kinetic_energy": "O 86%"}, {"frequency_cm-1": 220, "symmetry": "Ag", "relative_intensity": null, "raman_active": true, "kinetic_energy": "O 87%"}, {"frequency_cm-1": 228, "symmetry": "Au (∥ b)", "relative_intensity": 0, "raman_active": false, "kinetic_energy": "O 85%"}, {"frequency_cm-1": 230, "symmetry": "Bu (⊥ b)", "relative_intensity": 24, "raman_active": false, "kinetic_energy": "O 87%"}, {"frequency_cm-1": 247, "symmetry": "Bu (⊥ b)", "relative_intensity": 27, "raman_active": false, "kinetic_energy": "O 94%"}, {"frequency_cm-1": 249, "symmetry": "Au (∥ b)", "relative_intensity": 0, "raman_active": false, "kinetic_energy": "O 92%"}, {"frequency_cm-1": 256, "symmetry": "Ag", "relative_intensity": null, "raman_active": true, "kinetic_energy": "O 87%"}, {"frequency_cm-1": 256, "symmetry": "Bg", "relative_intensity": null, "raman_active": true, "kinetic_energy": "O 85%"}, {"frequency_cm-1": 262, "symmetry": "Ag", "relative_intensity": null, "raman_active": true, "kinetic_energy": "O 84%, Nb 15%"}, {"frequency_cm-1": 272, "symmetry": "Bg", "relative_intensity": null, "raman_active": true, "kinetic_energy": "O 88%"}, {"frequency_cm-1": 273, "symmetry": "Au (∥ b)", "relative_intensity": 2, "raman_active": false, "kinetic_energy": "O 80%, Nb 20%"}, {"frequency_cm-1": 273, "symmetry": "Bu (⊥ b)", "relative_intensity": 90, "raman_active": false, "kinetic_energy": "O 82%, Nb 18%"}, {"frequency_cm-1": 277, "symmetry": "Bu (⊥ b)", "relative_intensity": 1, "raman_active": false, "kinetic_energy": "O 80%, Nb 20%"}, {"frequency_cm-1": 282, "symmetry": "Au (∥ b)", "relative_intensity": 0, "raman_active": false, "kinetic_energy": "O 82%, Nb 18%"}, {"frequency_cm-1": 283, "symmetry": "Bg", "relative_intensity": null, "raman_active": true, "kinetic_energy": "Nb 62%, O 38%"}, {"frequency_cm-1": 283, "symmetry": "Ag", "relative_intensity": null, "raman_active": true, "kinetic_energy": "Nb 61%, O 39%"}, {"frequency_cm-1": 301, "symmetry": "Ag", "relative_intensity": null, "raman_active": true, "kinetic_energy": "O 94%"}, {"frequency_cm-1": 303, "symmetry": "Bg", "relative_intensity": null, "raman_active": true, "kinetic_energy": "O 96%"}, {"frequency_cm-1": 336, "symmetry": "Au (∥ b)", "relative_intensity": 0, "raman_active": false, "kinetic_energy": "O 54%, Nb 46%"}, {"frequency_cm-1": 336, "symmetry": "Bu (⊥ b)", "relative_intensity": 1, "raman_active": false, "kinetic_energy": "O 59%, Nb 41%"}, {"frequency_cm-1": 343, "symmetry": "Au (∥ b)", "relative_intensity": 3, "raman_active": false, "kinetic_energy": "O 89%"}, {"frequency_cm-1": 346, "symmetry": "Bu (⊥ b)", "relative_intensity": 5, "raman_active": false, "kinetic_energy": "O 85%"}, {"frequency_cm-1": 355, "symmetry": "Bg", "relative_intensity": null, "raman_active": true, "kinetic_energy": "O 87%"}, {"frequency_cm-1": 356, "symmetry": "Ag", "relative_intensity": null, "raman_active": true, "kinetic_energy": "O 87%"}, {"frequency_cm-1": 380, "symmetry": "Ag", "relative_intensity": null, "raman_active": true, "kinetic_energy": "O 88%"}, {"frequency_cm-1": 381, "symmetry": "Bg", "relative_intensity": null, "raman_active": true, "kinetic_energy": "O 88%"}, {"frequency_cm-1": 402, "symmetry": "Au (∥ b)", "relative_intensity": 6, "raman_active": false, "kinetic_energy": "O 85%"}, {"frequency_cm-1": 405, "symmetry": "Bu (⊥ b)", "relative_intensity": 4, "raman_active": false, "kinetic_energy": "O 87%"}, {"frequency_cm-1": 430, "symmetry": "Bg", "relative_intensity": null, "raman_active": true, "kinetic_energy": "O 94%", "motion": "stretches Nb–O"}, {"frequency_cm-1": 430, "symmetry": "Ag", "relative_intensity": null, "raman_active": true, "kinetic_energy": "O 94%", "motion": "stretches Nb–O"}, {"frequency_cm-1": 441, "symmetry": "Bu (⊥ b)", "relative_intensity": 26, "raman_active": false, "kinetic_energy": "O 96%", "motion": "stretches Nb–O"}, {"frequency_cm-1": 441, "symmetry": "Au (∥ b)", "relative_intensity": 1, "raman_active": false, "kinetic_energy": "O 96%", "motion": "stretches Nb–O"}, {"frequency_cm-1": 454, "symmetry": "Ag", "relative_intensity": null, "raman_active": true, "kinetic_energy": "O 91%", "motion": "stretches Nb–O"}, {"frequency_cm-1": 458, "symmetry": "Bg", "relative_intensity": null, "raman_active": true, "kinetic_energy": "O 93%", "motion": "stretches Nb–O"}, {"frequency_cm-1": 479, "symmetry": "Bu (⊥ b)", "relative_intensity": 11, "raman_active": false, "kinetic_energy": "O 93%", "motion": "stretches Nb–O"}, {"frequency_cm-1": 488, "symmetry": "Au (∥ b)", "relative_intensity": 0, "raman_active": false, "kinetic_energy": "O 93%", "motion": "stretches Nb–O"}, {"frequency_cm-1": 496, "symmetry": "Bu (⊥ b)", "relative_intensity": 100, "raman_active": false, "kinetic_energy": "O 91%", "motion": "stretches Nb–O"}, {"frequency_cm-1": 496, "symmetry": "Au (∥ b)", "relative_intensity": 2, "raman_active": false, "kinetic_energy": "O 92%", "motion": "stretches Nb–O"}, {"frequency_cm-1": 509, "symmetry": "Ag", "relative_intensity": null, "raman_active": true, "kinetic_energy": "O 91%"}, {"frequency_cm-1": 512, "symmetry": "Bg", "relative_intensity": null, "raman_active": true, "kinetic_energy": "O 91%", "motion": "stretches Nb–O"}, {"frequency_cm-1": 518, "symmetry": "Au (∥ b)", "relative_intensity": 23, "raman_active": false, "kinetic_energy": "O 75%, Nb 24%", "motion": "stretches Nb–O"}, {"frequency_cm-1": 530, "symmetry": "Ag", "relative_intensity": null, "raman_active": true, "kinetic_energy": "O 97%", "motion": "stretches Nb–O"}, {"frequency_cm-1": 531, "symmetry": "Bg", "relative_intensity": null, "raman_active": true, "kinetic_energy": "O 97%", "motion": "stretches Nb–O"}, {"frequency_cm-1": 534, "symmetry": "Bu (⊥ b)", "relative_intensity": 9, "raman_active": false, "kinetic_energy": "O 78%, Nb 22%", "motion": "stretches Nb–O"}, {"frequency_cm-1": 593, "symmetry": "Bg", "relative_intensity": null, "raman_active": true, "kinetic_energy": "O 95%", "motion": "stretches Nb–O"}, {"frequency_cm-1": 593, "symmetry": "Ag", "relative_intensity": null, "raman_active": true, "kinetic_energy": "O 95%", "motion": "stretches Nb–O"}, {"frequency_cm-1": 605, "symmetry": "Ag", "relative_intensity": null, "raman_active": true, "kinetic_energy": "O 81%, Nb 19%", "motion": "stretches Nb–O"}, {"frequency_cm-1": 610, "symmetry": "Au (∥ b)", "relative_intensity": 12, "raman_active": false, "kinetic_energy": "O 87%", "motion": "stretches Nb–O"}, {"frequency_cm-1": 612, "symmetry": "Bu (⊥ b)", "relative_intensity": 49, "raman_active": false, "kinetic_energy": "O 87%", "motion": "stretches Nb–O"}, {"frequency_cm-1": 614, "symmetry": "Bg", "relative_intensity": null, "raman_active": true, "kinetic_energy": "O 80%, Nb 20%", "motion": "stretches Nb–O"}, {"frequency_cm-1": 702, "symmetry": "Bu (⊥ b)", "relative_intensity": 90, "raman_active": false, "kinetic_energy": "O 87%", "motion": "stretches Nb–O"}, {"frequency_cm-1": 704, "symmetry": "Au (∥ b)", "relative_intensity": 36, "raman_active": false, "kinetic_energy": "O 88%", "motion": "stretches Nb–O"}, {"frequency_cm-1": 720, "symmetry": "Au (∥ b)", "relative_intensity": 45, "raman_active": false, "kinetic_energy": "O 85%", "motion": "stretches Nb–O"}, {"frequency_cm-1": 758, "symmetry": "Bu (⊥ b)", "relative_intensity": 1, "raman_active": false, "kinetic_energy": "O 89%", "motion": "stretches Nb–O"}, {"frequency_cm-1": 763, "symmetry": "Ag", "relative_intensity": null, "raman_active": true, "kinetic_energy": "O 87%", "motion": "stretches Nb–O"}, {"frequency_cm-1": 781, "symmetry": "Bg", "relative_intensity": null, "raman_active": true, "kinetic_energy": "O 91%", "motion": "stretches Nb–O"}, {"frequency_cm-1": 821, "symmetry": "Au (∥ b)", "relative_intensity": 29, "raman_active": false, "kinetic_energy": "O 92%", "motion": "stretches Nb–O"}, {"frequency_cm-1": 835, "symmetry": "Bu (⊥ b)", "relative_intensity": 5, "raman_active": false, "kinetic_energy": "O 90%", "motion": "stretches Nb–O"}, {"frequency_cm-1": 838, "symmetry": "Ag", "relative_intensity": null, "raman_active": true, "kinetic_energy": "O 94%", "motion": "stretches Nb–O"}, {"frequency_cm-1": 844, "symmetry": "Au (∥ b)", "relative_intensity": 0, "raman_active": false, "kinetic_energy": "O 90%", "motion": "stretches Nb–O"}, {"frequency_cm-1": 847, "symmetry": "Bu (⊥ b)", "relative_intensity": 18, "raman_active": false, "kinetic_energy": "O 88%", "motion": "stretches Nb–O"}, {"frequency_cm-1": 852, "symmetry": "Bg", "relative_intensity": null, "raman_active": true, "kinetic_energy": "O 91%", "motion": "stretches Nb–O"}, {"frequency_cm-1": 872, "symmetry": "Bg", "relative_intensity": null, "raman_active": true, "kinetic_energy": "O 85%, Nb 15%", "motion": "stretches Nb–O"}, {"frequency_cm-1": 873, "symmetry": "Ag", "relative_intensity": null, "raman_active": true, "kinetic_energy": "O 85%, Nb 15%", "motion": "stretches Nb–O"}]}, "structure": {"cell": {"a": 5.13, "b": 16.032, "c": 9.248, "beta": 93.16}, "sites": [["Cs", "4e", 0.0944, 0.2419, 0.2066], ["Cs", "4e", 0.3845, 0.6067, 0.0123], ["Nb", "4e", 0.0288, 0.5018, 0.3151], ["Nb", "4e", 0.4608, 0.6042, 0.5528], ["O", "4e", 0.108, 0.0442, 0.3504], ["O", "4e", 0.1712, 0.608, 0.6739], ["O", "4e", 0.2492, 0.0354, 0.0403], ["O", "4e", 0.2491, 0.5998, 0.3696], ["O", "4e", 0.3223, 0.0648, 0.766], ["O", "4e", 0.4392, 0.2109, 0.9563]], "relaxed_in": "r²SCAN", "starting_structure": "a measured one from the Crystallography Open Database"}, "ground_state": {"method": "r²SCAN", "program": "dft", "energy_above_hull_meV_per_atom": 0, "magnetic_order": "none"}, "notes_on_the_results": {"notes": ["The second strongest line, at 273 cm⁻¹, is 90% as strong as the strongest, so a small error could make them change places.", "The Born charges, as means over directions and each element's atoms, are 1.47 for Cs, 5.04 for Nb and −2.17 for O. A line's dipole needn't follow from the mean Born charges, since their principal values run from 0.91 to 2.22 for Cs, from 4.15 to 6.69 for Nb and from −4.11 to −0.91 for O."]}, "run_times": {"this_property": ["r²SCAN DFPT Γ-point phonons, permittivity and Born charges with their ground state (40 atoms, 12 k-points, further k-points of its own for the field's response): 88 s on 16 vCPUs (AMD EPYC)."]}}